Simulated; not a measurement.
{"formula": "AcTc2O8Br", "space_group": "C2/m", "property": "electric field gradients and quadrupole couplings", "method": {"name": "r²SCAN", "program": "dft", "known_error": "In our tests on 74 crystals, 83 quadrupole couplings of various elements lay typically 10% from the measured ones, and within 25% four times in five, though small ones can be far off."}, "notes": ["The gradients are for atoms at rest. Vzz is the tensor's principal value of largest size. A coupling is the size of eQVzz/h, for the isotope's tabulated quadrupole moment Q (Stone, IAEA, INDC(NDS)-0833, 2021). A site's number counts its element's sites in the structure's order.", "We haven't compared a gradient at Ac with measurement, so the known error doesn't cover it.", "The values leave out spin–orbit coupling.", "The remaining notes are on the crystal's structure and ground state.", "The gap in r²SCAN is typically 20 to 30% too narrow, by our tests.", "With spin–orbit coupling a gap in r²SCAN is usually too narrow, so it needn't be nearer the real one than the gap without."], "values": {"sites": {"Ac": {"Vzz_1e21_V_per_m2": 13.2, "asymmetry": 0.19}, "Tc": {"Vzz_1e21_V_per_m2": -0.51, "asymmetry": 0.04, "isotope": "99Tc", "quadrupole_coupling_size_MHz": 1.6, "highest_NQR_line_MHz": 0.267}, "O1": {"Vzz_1e21_V_per_m2": 4.22, "asymmetry": 0.42, "isotope": "17O", "quadrupole_coupling_size_MHz": 2.61, "highest_NQR_line_MHz": 0.759}, "O2": {"Vzz_1e21_V_per_m2": 2.33, "asymmetry": 0.07, "isotope": "17O", "quadrupole_coupling_size_MHz": 1.44, "highest_NQR_line_MHz": 0.432}, "O3": {"Vzz_1e21_V_per_m2": 4.42, "asymmetry": 0.33, "isotope": "17O", "quadrupole_coupling_size_MHz": 2.74, "highest_NQR_line_MHz": 0.804}, "Br": {"Vzz_1e21_V_per_m2": 11.1, "asymmetry": 0.05, "Vzz_axis": "along c (towards a neighbouring Ac)", "isotope": "79Br", "quadrupole_coupling_size_MHz": 83.1, "highest_NQR_line_MHz": 41.6}}}, "structure": {"cell": {"a": 12.283, "b": 7.04, "c": 6.17, "beta": 95.27}, "sites": [["Ac", "2a", 0, 0, 0], ["Tc", "4i", 0.3225, 0, 0.776], ["O", "4i", 0.2005, 0, 0.8924], ["O", "4i", 0.298, 0, 0.5033], ["O", "8j", 0.1035, 0.3007, 0.1421], ["Br", "2c", 0, 0, 0.5]], "relaxed_in": "r²SCAN", "starting_structure": "a calculated one from the Alexandria database"}, "ground_state": {"method": "r²SCAN", "program": "dft", "energy_above_hull_meV_per_atom": 0, "magnetic_order": "none"}, "notes_on_the_results": {"notes": ["By Löwdin's projections, Br's p orbital along the axis of Vzz holds 1.71 electrons, and the two across it 1.85 each on average. These counts move charge from anions to cations, so they compare only between sites with like neighbours, and to about 0.03 electron. In our tests an imbalance of under 0.2 electron followed the gradient poorly."]}, "run_times": {"this_property": ["r²SCAN single point with electric field gradients (12 atoms, 144 k-points): 21 s on 4 vCPUs (Intel Xeon).", "r²SCAN single point (12 atoms, 144 k-points): 31 s on 4 vCPUs (Intel Xeon).", "Together these used 3.5 vCPU-minutes."]}}